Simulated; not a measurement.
{"material": "β-Al₀.₅Ga₁.₅O₃/β-Al₁.₂₅In₀.₂₅Ga₀.₅O₃ on β-Al₀.₅Ga₁.₅O₃(−201)", "family": "junctions of β-Ga₂O₃'s alloys", "design": {"substrate": "beta-Al0.5Ga1.5O3", "face": "-201", "first": "beta-Al0.5Ga1.5O3", "second": "beta-Al1.25In0.25Ga0.5O3"}, "junction": "β-Al₀.₅Ga₁.₅O₃/β-Al₁.₂₅In₀.₂₅Ga₀.₅O₃ on β-Al₀.₅Ga₁.₅O₃(−201)", "structure": "β-gallia", "substrate": "β-Al₀.₅Ga₁.₅O₃", "face": "(−201)", "method": {"program": "dft", "version": "0.2.0 for most permittivities and relaxations of superlattices", "settings": "PAW at 520 eV. Each layer is relaxed in r²SCAN as a strained bulk crystal. Its band edges are those of a dielectric-dependent hybrid, which is PBE0 with its share of exact exchange set once to the inverse of the layer's electronic permittivity in r²SCAN. r²SCAN adds the shifts from a finer k-mesh and from spin–orbit coupling. The potentials at the atoms of an r²SCAN superlattice line up the two layers, whose middles are held while the interfaces relax, and the barriers are the mean of its two interfaces'."}, "check_against_measurements": {"summary": "The barrier for electrons was compared with 10 measured junctions of β-(Al,Ga)₂O₃ on β-Ga₂O₃ (Bhuiyan et al., 2020, 2021 and 2023; Wakabayashi et al., 2018), each a valence offset from photoemission plus measured gaps, with up to 52% Al, which was rounded to eighths. Its mean error was 0.07 eV in a value and 0.12 eV in a change between two junctions, but nine of the ten come from one laboratory and are uncertain by 0.15 to 0.2 eV, and four are on (100), which isn't offered here since its calculated value depends by up to 0.2 eV on where the alloy's cell is cut. The barrier for holes, on which the type of alignment rests, failed its check, and the face's effect, alloys with In or more Al, other substrates and the gaps are unchecked.", "properties": {"barrier for electrons": {"bar": "met", "least_change_taken_as_resolved": "0.2 eV"}}, "failed": {"barrier for holes": "an error in a change of 0.133 eV, against a bar of 0.06 and 0.125 for predicting no change"}}, "warnings": "An alloy is one small ordered cell, the interfaces are undoped, and the atoms don't vibrate. Whether a layer could be grown, or would relax its strain, separate or take another structure, is untested.", "definitions": "The barrier for electrons is the second layer's conduction edge less the first's, and that for holes is the first's valence edge less the second's. Of the four methods, the last is the result, and the only one that the check against measurements speaks of. The substrate only sets the lattice in the plane. Strain is positive under tension, against a lattice that in an alloy is interpolated linearly between calculated ones.", "barriers_from_the_first_layer_into_the_second_eV": {"r²SCAN": {"electrons": 0.403, "holes": -0.124}, "HSE06": {"electrons": 0.345, "holes": -0.1}, "dielectric-dependent hybrid": {"electrons": 0.416, "holes": 0.05}, "that hybrid with spin–orbit coupling": {"electrons": 0.416, "holes": 0.05}}, "calculated_alignment": "between straddling and staggered, as one barrier is under 0.1 eV", "layers": [{"material": "β-Al₀.₅Ga₁.₅O₃", "is_an_ordered_model_of_an_alloy": true, "strains_along_the_cell_vectors_in_the_plane_percent": [0.0, 0.0], "principal_strains_in_the_plane_percent": [0.0, 0.0], "strain_along_the_growth_percent": -0.04, "mean_bonds_A": {"Al–O": 1.941, "Ga–O": 1.99, "Ga–O in tetrahedra": 1.843}, "electronic_permittivity_r2scan": 3.56, "share_of_exact_exchange": 0.281, "orbitals_of_the_edges_r2scan": {"valence": {"O 2p": 0.984, "Ga 3d": 0.011}, "conduction": {"O 2s": 0.307, "O 2p": 0.046, "Al 3s": 0.075, "Ga 4s": 0.559, "Ga 4p": 0.012}}, "gap_eV": {"r²SCAN": 3.37, "HSE06": 4.502, "dielectric-dependent hybrid": 5.553, "that hybrid with spin–orbit coupling": 5.554}, "structure_before_relaxing_A": {"symbols": ["O", "O", "O", "O", "O", "O", "O", "O", "O", "O", "O", "O", "Al", "Ga", "Al", "Ga", "Ga", "Ga", "Ga", "Ga"], "cell": [[14.598322, 0.0, 0.0], [0.0, 3.007, 0.0], [3.398324, 0.0, 4.651937]], "positions": [[3.262946, 0.0, 1.00947], [10.562107, 1.5035, 1.00947], [12.93723, 0.0, 1.023426], [5.638069, 1.5035, 1.023426], [8.141324, 0.0, 1.232763], [15.440485, 1.5035, 1.232763], [9.855323, 0.0, 3.419173], [2.556162, 1.5035, 3.419173], [5.059416, 0.0, 3.62851], [12.358577, 1.5035, 3.62851], [14.7337, 0.0, 3.642466], [7.434539, 1.5035, 3.642466], [4.983819, 0.0, 0.027912], [12.28298, 1.5035, 0.027912], [13.012827, 0.0, 4.624025], [5.713666, 1.5035, 4.624025], [14.592828, 0.0, 1.790996], [7.293667, 1.5035, 1.790996], [3.403818, 0.0, 2.860941], [10.702979, 1.5035, 2.860941]]}, "structure_after_relaxing_A": {"symbols": ["O", "O", "O", "O", "O", "O", "O", "O", "O", "O", "O", "O", "Al", "Ga", "Al", "Ga", "Ga", "Ga", "Ga", "Ga"], "cell": [[14.598322, 0.0, 0.0], [0.0, 3.007, 0.0], [3.409314, 0.0, 4.650172]], "positions": [[3.338374, 0.0, 0.98453], [10.512331, 1.5035, 1.007306], [12.917642, -0.0, 1.042019], [5.651701, 1.5035, 0.962062], [8.175895, 0.0, 1.195284], [15.456874, 1.5035, 1.225825], [9.831742, -0.0, 3.454888], [2.550763, 1.5035, 3.424346], [5.089994, 0.0, 3.608153], [12.355935, 1.5035, 3.68811], [14.669262, -0.0, 3.665642], [7.495305, 1.5035, 3.642866], [5.008278, 0.0, 0.000463], [12.252828, 1.5035, 0.022596], [12.999359, -0.0, 4.649708], [5.754809, 1.5035, 4.627576], [14.579031, -0.0, 1.806134], [7.297231, 1.5035, 1.777911], [3.428606, 0.0, 2.844038], [10.710405, 1.5035, 2.872261]]}}, {"material": "β-Al₁.₂₅In₀.₂₅Ga₀.₅O₃", "is_an_ordered_model_of_an_alloy": true, "strains_along_the_cell_vectors_in_the_plane_percent": [-0.36, 0.07], "principal_strains_in_the_plane_percent": [-0.36, 0.07], "strain_along_the_growth_percent": 0.18, "mean_bonds_A": {"In–O": 2.125, "Al–O": 1.949, "Al–O in tetrahedra": 1.782, "Ga–O in tetrahedra": 1.836}, "electronic_permittivity_r2scan": 3.31, "share_of_exact_exchange": 0.302, "orbitals_of_the_edges_r2scan": {"valence": {"O 2p": 0.978, "Al 3p": 0.013}, "conduction": {"O 2s": 0.278, "O 2p": 0.115, "In 5s": 0.177, "In 5p": 0.007, "Al 3s": 0.153, "Al 3p": 0.015, "Ga 4s": 0.251}}, "gap_eV": {"r²SCAN": 3.648, "HSE06": 4.747, "dielectric-dependent hybrid": 6.019, "that hybrid with spin–orbit coupling": 6.019}, "structure_before_relaxing_A": {"symbols": ["O", "O", "O", "O", "O", "O", "O", "O", "O", "O", "O", "O", "In", "Al", "Al", "Al", "Al", "Ga", "Al", "Ga"], "cell": [[14.598322, 0.0, 0.0], [0.0, 3.007, 0.0], [3.395064, 0.0, 4.638305]], "positions": [[3.262239, 0.0, 1.006512], [10.561399, 1.5035, 1.006512], [12.936513, 0.0, 1.020427], [5.637352, 1.5035, 1.020427], [8.14046, 0.0, 1.229151], [15.439621, 1.5035, 1.229151], [9.852926, 0.0, 3.409154], [2.553765, 1.5035, 3.409154], [5.056873, 0.0, 3.617878], [12.356034, 1.5035, 3.617878], [14.731147, 0.0, 3.631793], [7.431986, 1.5035, 3.631793], [4.9838, 0.0, 0.02783], [12.282961, 1.5035, 0.02783], [13.009586, 0.0, 4.610476], [5.710425, 1.5035, 4.610476], [14.591572, 0.0, 1.785748], [7.292412, 1.5035, 1.785748], [3.401813, 0.0, 2.852558], [10.700974, 1.5035, 2.852558]]}, "structure_after_relaxing_A": {"symbols": ["O", "O", "O", "O", "O", "O", "O", "O", "O", "O", "O", "O", "In", "Al", "Al", "Al", "Al", "Ga", "Al", "Ga"], "cell": [[14.598322, 0.0, 0.0], [0.0, 3.007, 0.0], [3.418275, 0.0, 4.642347]], "positions": [[3.052923, 0.0, 1.097907], [10.670396, 1.5035, 0.91821], [12.971611, 0.0, 0.954772], [5.707795, 1.5035, 1.209702], [8.310989, 0.0, 1.186205], [15.317678, 1.5035, 1.267483], [10.039791, 0.0, 3.33945], [2.536642, 1.5035, 3.409501], [4.861542, 0.0, 3.746291], [12.510607, 1.5035, 3.646498], [14.779745, 0.0, 3.588856], [7.238174, 1.5035, 3.612315], [4.954899, 0.0, 0.014586], [12.32049, 1.5035, -0.040639], [13.159074, 0.0, 4.600628], [5.53927, 1.5035, 4.671186], [14.548556, 0.0, 1.785297], [7.420073, 1.5035, 1.762344], [3.310355, 0.0, 2.887963], [10.91536, 1.5035, 2.764919]]}}], "superlattice": {"thicknesses_A": {"β-Al₀.₅Ga₁.₅O₃": 14.0, "β-Al₁.₂₅In₀.₂₅Ga₀.₅O₃": 13.9}, "atoms_held": [1, 4, 7, 10, 13, 16, 19, 22, 25, 28, 31, 34, 37, 40, 43, 46, 49, 52, 55, 58, 61, 64, 67, 70, 73, 76, 79, 82, 85, 88, 91, 94, 97, 100, 103, 106, 109, 112, 115, 118], "structure_before_relaxing_A": {"symbols": ["O", "O", "O", "O", "O", "O", "O", "O", "O", "O", "O", "O", "O", "O", "O", "O", "O", "O", "O", "O", "O", "O", "O", "O", "O", "O", "O", "O", "O", "O", "O", "O", "O", "O", "O", "O", "Al", "Al", "Al", "Ga", "Ga", "Ga", "Al", "Al", "Al", "Ga", "Ga", "Ga", "Ga", "Ga", "Ga", "Ga", "Ga", "Ga", "Ga", "Ga", "Ga", "Ga", "Ga", "Ga", "O", "O", "O", "O", "O", "O", "O", "O", "O", "O", "O", "O", "O", "O", "O", "O", "O", "O", "O", "O", "O", "O", "O", "O", "O", "O", "O", "O", "O", "O", "O", "O", "O", "O", "O", "O", "In", "In", "In", "Al", "Al", "Al", "Al", "Al", "Al", "Al", "Al", "Al", "Al", "Al", "Al", "Ga", "Ga", "Ga", "Al", "Al", "Al", "Ga", "Ga", "Ga"], "cell": [[14.598322, 0.0, 0.0], [0.0, 3.007, 0.0], [5.884445, 0.0, 27.877557]], "positions": [[3.338374, 0.0, 0.98453], [6.747688, 0.0, 5.634702], [10.157002, 0.0, 10.284874], [10.512331, 1.5035, 1.007306], [13.921645, 1.5035, 5.657478], [2.732637, 1.5035, 10.30765], [12.917642, 0.0, 1.042019], [1.728634, 0.0, 5.692191], [5.137948, 0.0, 10.342363], [5.651701, 1.5035, 0.962062], [9.061015, 1.5035, 5.612234], [12.470329, 1.5035, 10.262406], [8.175895, 0.0, 1.195284], [11.585209, 0.0, 5.845456], [14.994523, 0.0, 10.495628], [0.858552, 1.5035, 1.225825], [4.267866, 1.5035, 5.875997], [7.67718, 1.5035, 10.526169], [9.831742, 0.0, 3.454888], [13.241056, 0.0, 8.10506], [16.65037, 0.0, 12.755232], [2.550763, 1.5035, 3.424346], [5.960077, 1.5035, 8.074518], [9.369391, 1.5035, 12.72469], [5.089994, 0.0, 3.608153], [8.499308, 0.0, 8.258325], [11.908622, 0.0, 12.908497], [12.355935, 1.5035, 3.68811], [15.765249, 1.5035, 8.338282], [4.576241, 1.5035, 12.988454], [14.669262, 0.0, 3.665642], [3.480254, 0.0, 8.315814], [6.889568, 0.0, 12.965986], [7.495305, 1.5035, 3.642866], [10.904619, 1.5035, 8.293038], [14.313933, 1.5035, 12.94321], [5.008278, 0.0, 0.000463], [8.417592, 0.0, 4.650635], [11.826906, 0.0, 9.300807], [12.252828, 1.5035, 0.022596], [1.06382, 1.5035, 4.672768], [4.473134, 1.5035, 9.32294], [12.999359, 0.0, 4.649708], [16.408673, 0.0, 9.29988], [5.219665, 0.0, 13.950052], [5.754809, 1.5035, 4.627576], [9.164123, 1.5035, 9.277748], [12.573437, 1.5035, 13.92792], [14.579031, 0.0, 1.806134], [3.390023, 0.0, 6.456306], [6.799337, 0.0, 11.106478], [7.297231, 1.5035, 1.777911], [10.706545, 1.5035, 6.428083], [14.115859, 1.5035, 11.078255], [3.428606, 0.0, 2.844038], [6.83792, 0.0, 7.49421], [10.247234, 0.0, 12.144382], [10.710405, 1.5035, 2.872261], [14.119719, 1.5035, 7.522433], [2.930711, 1.5035, 12.172605], [13.280865, 0.0, 15.048423], [16.69914, 0.0, 19.69077], [5.519093, 0.0, 24.333117], [6.300016, 1.5035, 14.868726], [9.718291, 1.5035, 19.511073], [13.136566, 1.5035, 24.15342], [8.601231, 0.0, 14.905288], [12.019506, 0.0, 19.547635], [15.437781, 0.0, 24.189982], [15.935737, 1.5035, 15.160218], [4.75569, 1.5035, 19.802565], [8.173965, 1.5035, 24.444912], [3.940609, 0.0, 15.136721], [7.358884, 0.0, 19.779068], [10.777159, 0.0, 24.421415], [10.947298, 1.5035, 15.217999], [14.365573, 1.5035, 19.860346], [17.783848, 1.5035, 24.502693], [5.669411, 0.0, 17.289966], [9.087686, 0.0, 21.932313], [12.505961, 0.0, 26.57466], [12.764584, 1.5035, 17.360017], [16.182859, 1.5035, 22.002364], [19.601134, 1.5035, 26.644711], [15.089484, 0.0, 17.696807], [18.507759, 0.0, 22.339154], [7.327712, 0.0, 26.981501], [8.140227, 1.5035, 17.597014], [11.558502, 1.5035, 22.239361], [14.976777, 1.5035, 26.881708], [10.409365, 0.0, 17.539372], [13.82764, 0.0, 22.181719], [17.245915, 0.0, 26.824066], [17.466116, 1.5035, 17.562831], [6.286069, 1.5035, 22.205178], [9.704344, 1.5035, 26.847525], [15.182841, 0.0, 13.965102], [4.002794, 0.0, 18.607449], [7.421069, 0.0, 23.249796], [7.95011, 1.5035, 13.909877], [11.368385, 1.5035, 18.552224], [14.78666, 1.5035, 23.194571], [8.788694, 0.0, 18.551144], [12.206969, 0.0, 23.193491], [15.625244, 0.0, 27.835838], [15.767212, 1.5035, 18.621702], [19.185487, 1.5035, 23.264049], [2.120995, 1.5035, 0.028839], [10.178176, 0.0, 15.735813], [13.596451, 0.0, 20.37816], [17.014726, 0.0, 25.020507], [17.648015, 1.5035, 15.71286], [6.467968, 1.5035, 20.355207], [9.886243, 1.5035, 24.997554], [13.538297, 0.0, 16.838479], [16.956572, 0.0, 21.480826], [5.776525, 0.0, 26.123173], [6.54498, 1.5035, 16.715435], [9.963255, 1.5035, 21.357782], [13.38153, 1.5035, 26.000129]]}, "structure_after_relaxing_A": {"symbols": ["O", "O", "O", "O", "O", "O", "O", "O", "O", "O", "O", "O", "O", "O", "O", "O", "O", "O", "O", "O", "O", "O", "O", "O", "O", "O", "O", "O", "O", "O", "O", "O", "O", "O", "O", "O", "Al", "Al", "Al", "Ga", "Ga", "Ga", "Al", "Al", "Al", "Ga", "Ga", "Ga", "Ga", "Ga", "Ga", "Ga", "Ga", "Ga", "Ga", "Ga", "Ga", "Ga", "Ga", "Ga", "O", "O", "O", "O", "O", "O", "O", "O", "O", "O", "O", "O", "O", "O", "O", "O", "O", "O", "O", "O", "O", "O", "O", "O", "O", "O", "O", "O", "O", "O", "O", "O", "O", "O", "O", "O", "In", "In", "In", "Al", "Al", "Al", "Al", "Al", "Al", "Al", "Al", "Al", "Al", "Al", "Al", "Ga", "Ga", "Ga", "Al", "Al", "Al", "Ga", "Ga", "Ga"], "cell": [[14.598322, 0.0, 0.0], [0.0, 3.007, 0.0], [5.884445, 0.0, 27.877557]], "positions": [[3.26651, -0.0, 0.94268], [6.747688, 0.0, 5.634702], [10.141764, -0.0, 10.286921], [10.517268, 1.5035, 0.98108], [13.921645, 1.5035, 5.657478], [2.74637, 1.5035, 10.263149], [12.928068, 0.0, 1.003579], [1.728634, 0.0, 5.692191], [5.121899, -0.0, 10.367796], [5.629675, 1.5035, 0.965529], [9.061015, 1.5035, 5.612234], [12.439029, 1.5035, 10.240384], [8.168202, 0.0, 1.174881], [11.585209, 0.0, 5.845456], [15.002887, -0.0, 10.516018], [0.900909, 1.5035, 1.217076], [4.267866, 1.5035, 5.875997], [7.65699, 1.5035, 10.500996], [9.82757, 0.0, 3.440813], [13.241056, 0.0, 8.10506], [16.888651, 0.0, 12.668764], [2.554124, 1.5035, 3.429287], [5.960077, 1.5035, 8.074518], [9.30212, 1.5035, 12.718517], [5.070551, -0.0, 3.592856], [8.499308, 0.0, 8.258325], [11.783393, -0.0, 12.996502], [12.346281, 1.5035, 3.684842], [15.765249, 1.5035, 8.338282], [4.731526, 1.5035, 12.978394], [14.665601, 0.0, 3.650251], [3.480254, 0.0, 8.315814], [7.008716, 0.0, 12.970959], [7.488854, 1.5035, 3.63585], [10.904619, 1.5035, 8.293038], [14.097929, 1.5035, 12.87755], [4.960805, -0.0, 0.018044], [8.417592, 0.0, 4.650635], [11.805872, -0.0, 9.281714], [12.255942, 1.5035, -0.029401], [1.06382, 1.5035, 4.672768], [4.478158, 1.5035, 9.294457], [12.998803, 0.0, 4.634561], [16.408673, 0.0, 9.29988], [5.35643, 0.0, 13.939725], [5.740967, 1.5035, 4.607631], [9.164123, 1.5035, 9.277748], [12.409114, 1.5035, 14.029925], [14.599041, 0.0, 1.773633], [3.390023, 0.0, 6.456306], [6.804123, -0.0, 11.119439], [7.290556, 1.5035, 1.766414], [10.706545, 1.5035, 6.428083], [14.07772, 1.5035, 11.022921], [3.40445, 0.0, 2.805143], [6.83792, 0.0, 7.49421], [10.180116, -0.0, 12.148508], [10.708657, 1.5035, 2.85066], [14.119719, 1.5035, 7.522433], [3.138681, 1.5035, 12.080514], [13.34617, 0.0, 15.089096], [16.69914, 0.0, 19.69077], [5.53576, 0.0, 24.333275], [6.290599, 1.5035, 14.901318], [9.718291, 1.5035, 19.511073], [13.121175, 1.5035, 24.200405], [8.587646, -0.0, 14.941422], [12.019506, 0.0, 19.547635], [15.447343, 0.0, 24.170677], [15.930297, 1.5035, 15.152881], [4.75569, 1.5035, 19.802565], [8.211788, 1.5035, 24.464686], [3.936974, -0.0, 15.163912], [7.358884, 0.0, 19.779068], [10.77397, 0.0, 24.394106], [10.904943, 1.5035, 15.244065], [14.365573, 1.5035, 19.860346], [17.795918, 1.5035, 24.52337], [5.677066, -0.0, 17.313418], [9.087686, 0.0, 21.932313], [12.2736, -0.0, 26.663346], [12.768916, 1.5035, 17.364374], [16.182859, 1.5035, 22.002364], [19.666114, 1.5035, 26.650913], [15.106861, 0.0, 17.714517], [18.507759, 0.0, 22.339154], [7.43973, 0.0, 26.91565], [8.15342, 1.5035, 17.598707], [11.558502, 1.5035, 22.239361], [14.821525, 1.5035, 26.900609], [10.414497, -0.0, 17.557342], [13.82764, 0.0, 22.181719], [17.121591, -0.0, 26.822712], [17.465009, 1.5035, 17.569913], [6.286069, 1.5035, 22.205178], [9.906044, 1.5035, 26.901087], [15.21516, 0.0, 13.927556], [4.002794, 0.0, 18.607449], [7.440995, 0.0, 23.266673], [7.943204, 1.5035, 13.958966], [11.368385, 1.5035, 18.552224], [14.784804, 1.5035, 23.218448], [8.790918, -0.0, 18.568204], [12.206969, 0.0, 23.193491], [15.482955, -0.0, 27.85693], [15.780468, 1.5035, 18.640528], [19.185487, 1.5035, 23.264049], [2.280596, 1.5035, -0.064758], [10.151601, -0.0, 15.773806], [13.596451, 0.0, 20.37816], [17.002553, -0.0, 25.012509], [17.633913, 1.5035, 15.721368], [6.467968, 1.5035, 20.355207], [9.93152, 1.5035, 25.037832], [13.562343, -0.0, 16.875134], [16.956572, 0.0, 21.480826], [5.840564, 0.0, 26.11818], [6.546072, 1.5035, 16.741708], [9.963255, 1.5035, 21.357782], [13.183876, 1.5035, 26.085643]]}}, "run_times": ["r²SCAN relaxation of a strained layer in the DFT code, 2 runs (20 atoms): 19 to 33 s each on 16 vCPUs (AMD EPYC).", "r²SCAN bands and permittivity of a strained layer in the DFT code, 2 runs (20 atoms): 44 to 104 s each on 16 vCPUs (AMD EPYC, Intel Xeon).", "r²SCAN, HSE06, dielectric-dependent hybrid and spin–orbit levels of a strained layer in the DFT code, 2 runs (20 atoms): 35 to 77 s each on 16 vCPUs (AMD EPYC, Intel Xeon).", "r²SCAN relaxation of the superlattice (120 atoms): 114 s on 16 vCPUs (Intel Xeon)."]}